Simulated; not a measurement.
{"material": "amorphous SiO₂/largely crystalline HfO₂ with an oxide layer of 75% Ho and 25% Ge", "family": "dipole layers between amorphous silica and largely crystalline hafnia", "design": {"dopant": "Ho", "codopant": "Ge", "share": 25}, "added_cations_1e14_per_cm2": {"Ge": 1.81, "Ho": 5.44}, "method": "Learned potentials made this structure. NEP89 quenched the two films, and PET-MAD relaxed them, and then, with every mass set to 25 u, melted the middle of the stack at 5000 K, held it at 3200 K for 4.5 ps, cooled it to 1400 K in 9 ps and then to 100 K, and relaxed it. r²SCAN in our DFT code at 500 eV (PAW, Γ point, dipole correction) then relaxed it for up to 12 steps, towards 0.12 eV/Å. Atoms tagged 0 stayed where the potentials put them, and those tagged 2 moved as one body. The undoped stacks' and crystalline oxides' values were calculated beforehand in our DFT code, with the same PAW files. A threshold shift is the vacuum step of a blank, which is the same stack with a layer of HfO₂, less this stack's. The learned potential is poor for open 4f shells, so it melted Y in place of Ho, and only the DFT relaxation tells the two apart. There Ho is trivalent, with its 4f electrons held in the core, so their levels are left out of the gap.", "check_against_measurements": "This method missed its check: for six elements, differences between mean shifts were 0.32 V off, where 0.25 was allowed and predicting no change gives 0.44. That supports a large change's direction, and not its size. The other quantities are unchecked. No measured shift was compared for Ge. No measured shift was compared for Ho.", "limits": "There is no silicon channel, gate metal or fixed charge, and the layer was put at the interface by hand. The potentials have no explicit long-range electrostatics. PET-MAD's energies favour large dipoles more than r²SCAN's do, so it probably exaggerates differences between layers. The slab's free faces can set its gap. The melt's height is fixed by an assumed volume for each oxide, which the added thickness mostly repeats.", "note": "This is one small glass. Its step scatters from glass to glass by 0.6 to 1.2 V, depending on the layer, so only the mean of many is a prediction. A state's shares are as our DFT code divides it among the atoms, and another division would give other shares.", "caution": "Some of these results are doubtful; see the notes after them.", "zero_of_the_shifts": "The blank only adds HfO₂ to HfO₂, which should shift nothing, yet its vacuum step lies 0.26 ± 0.05 V from that of the stack with no layer, for an unknown cause. So the zero of these shifts is unsure by about that much, and those from the blank were mostly more negative than the measured ones.", "threshold_shift_of_all_cells_V": {"mean": -0.332, "standard_error": 0.077, "cells": 127, "mean_from_the_stack_with_no_layer": -0.067}, "r2SCAN": {"vacuum_step_hafnia_less_silica_eV": -1.28, "slab_gap_eV": 4.258, "highest_filled_state_shares": {"O": 0.95, "Si": 0.0, "Hf": 0.04, "Ho": 0.01, "Ge": 0.0}, "lowest_empty_state_shares": {"O": 0.43, "Si": 0.01, "Hf": 0.53, "Ho": 0.02, "Ge": 0.01}, "threshold_shift_V": -0.41, "largest_force_left_eV_per_angstrom": 0.03, "dopants": {"Ge": {"effective_coordination_number": 3.86, "oxygen_bond_angstrom": 1.742, "share_of_its_oxygens_on_Si": 0.5, "share_of_its_oxygens_on_Hf": 0.25}, "Ho": {"effective_coordination_number": 5.31, "oxygen_bond_angstrom": 2.243, "share_of_its_oxygens_on_Si": 0.37, "share_of_its_oxygens_on_Hf": 0.67}}, "Si_O_Si_bridges": 41, "oxygens_on_one_Si": 14, "O_O_bonds": 0}, "structure_from_the_learned_potentials": {"cell_angstrom": [10.5, 10.5, 29.0], "elements": "O O O O O O O O O Si O O Si Si O Si Si Si O O O O O O O Si O O O O O Si O O O O O O O O O O Si Si Si O Si O O O Si O O O Si Si O O Si Si Si O Si O Si Si O O Si O Si Si O Hf O O O O O O O Hf Hf O O O Hf Hf O Hf O O O Hf Hf O Hf O O O Hf O O O O O O Hf O O O O Hf O O Hf O Hf Hf O O O O Hf O Hf O O O O O Hf O Hf Hf O Hf Hf O Hf O Hf O O Ho O Ho Ge O O O O O Ho O Ho Ge Ho O O O Ho O O O", "tags": "100100010010101110101101110110001101111000110010000000101110111110110000222121121221112121122211111112121211212221111122122112111222221221222122111111111111111111111", "positions_angstrom": [[1.948, 2.805, 10.028], [7.977, 2.748, 6.851], [0.426, 9.484, 7.433], [3.9, 8.07, 14.127], [2.584, 2.646, 5.723], [4.185, 0.449, 6.184], [9.515, 9.741, 5.246], [1.761, 5.553, 9.923], [2.039, 4.202, 7.749], [7.746, 1.691, 8.046], [0.007, 9.609, 12.235], [6.371, 1.012, 7.589], [2.444, 1.297, 9.537], [0.568, 9.525, 5.807], [8.191, 3.325, 12.049], [5.213, 4.853, 9.604], [1.548, 4.194, 10.794], [9.56, 9.828, 8.221], [6.318, 10.04, 10.254], [1.297, 8.131, 5.309], [8.483, 5.979, 10.19], [3.922, 0.606, 9.7], [8.597, 4.931, 5.609], [10.4, 7.198, 11.319], [7.554, 2.211, 9.623], [8.485, 4.205, 13.388], [0.085, 3.268, 6.221], [8.878, 5.67, 12.806], [5.329, 5.573, 11.12], [8.351, 9.051, 7.465], [9.152, 0.88, 8.051], [5.559, 10.349, 6.842], [9.8, 3.525, 14.109], [10.489, 4.438, 11.202], [2.138, 6.81, 7.485], [1.604, 0.476, 10.728], [9.797, 9.308, 9.711], [7.998, 0.711, 11.748], [8.424, 0.974, 14.467], [9.245, 4.48, 8.193], [2.243, 1.184, 7.875], [7.773, 6.522, 7.56], [9.595, 5.794, 11.351], [3.127, 9.468, 14.495], [9.147, 3.828, 6.685], [1.614, 5.299, 5.426], [7.38, 2.149, 11.258], [8.038, 7.598, 5.224], [1.598, 0.23, 5.473], [6.657, 4.666, 8.82], [1.607, 3.85, 6.231], [4.051, 5.562, 8.743], [10.165, 6.702, 6.589], [6.602, 9.758, 5.702], [7.132, 9.847, 11.632], [1.216, 6.734, 6.15], [0.626, 1.484, 13.152], [2.383, 10.043, 13.187], [4.838, 9.731, 9.631], [2.69, 1.112, 6.306], [5.757, 4.341, 14.991], [2.321, 9.036, 15.829], [9.742, 8.672, 11.184], [4.247, 8.539, 10.547], [1.19, 0.198, 12.283], [8.066, 5.465, 8.741], [4.572, 3.455, 10.074], [8.165, 8.583, 11.567], [8.619, 6.443, 6.187], [5.19, 9.317, 8.074], [2.451, 5.576, 8.497], [8.099, 9.102, 5.853], [5.608, 3.854, 21.959], [4.138, 7.354, 23.346], [2.843, 2.108, 23.721], [9.197, 5.994, 15.896], [5.285, 9.104, 23.772], [9.761, 8.965, 20.26], [1.793, 7.324, 17.809], [8.138, 3.856, 21.769], [9.434, 5.519, 19.498], [6.725, 5.604, 22.25], [1.474, 2.107, 22.247], [2.435, 4.346, 12.143], [1.69, 5.683, 20.122], [9.715, 0.119, 17.996], [1.475, 9.106, 22.244], [4.494, 3.655, 12.062], [0.036, 2.104, 23.773], [2.894, 0.476, 19.585], [3.445, 2.365, 13.293], [2.844, 9.109, 23.719], [2.842, 5.61, 23.72], [4.138, 0.354, 23.349], [2.883, 7.201, 19.511], [6.621, 3.783, 18.259], [8.362, 3.766, 19.506], [7.285, 4.369, 14.45], [3.95, 2.452, 18.997], [6.919, 5.676, 20.105], [5.777, 1.879, 18.527], [2.888, 7.356, 21.762], [10.035, 8.986, 15.734], [5.283, 5.604, 23.772], [1.744, 0.419, 17.958], [8.092, 5.607, 23.726], [6.981, 1.944, 20.08], [2.663, 3.87, 19.621], [0.358, 3.857, 21.96], [7.213, 9.193, 19.847], [0.359, 7.356, 21.959], [0.036, 9.106, 23.772], [9.389, 7.356, 23.352], [5.55, 2.676, 15.244], [1.678, 2.074, 20.151], [8.588, 7.734, 16.286], [2.217, 9.074, 19.996], [0.677, 9.207, 17.293], [4.137, 3.853, 23.35], [8.138, 0.356, 21.767], [9.542, 2.056, 19.76], [8.094, 2.108, 23.727], [8.14, 7.355, 21.768], [0.228, 2.054, 17.996], [4.089, 5.34, 19.293], [6.726, 2.106, 22.252], [5.359, 5.306, 16.263], [9.352, 3.55, 17.745], [4.752, 0.047, 19.078], [2.888, 0.356, 21.763], [5.61, 0.356, 21.96], [9.391, 0.354, 23.35], [0.359, 0.356, 21.956], [1.473, 5.607, 22.246], [5.84, 5.668, 18.346], [5.285, 2.105, 23.776], [6.726, 9.105, 22.249], [8.819, 0.083, 19.822], [5.612, 7.355, 21.959], [9.388, 3.855, 23.353], [8.094, 9.108, 23.725], [8.584, 7.341, 19.689], [2.886, 3.856, 21.765], [0.035, 5.606, 23.774], [6.605, 0.108, 14.923], [1.762, 5.496, 15.594], [5.991, 9.106, 17.975], [9.914, 1.732, 14.475], [5.933, 2.271, 11.977], [6.439, 0.656, 17.125], [1.44, 3.742, 18.088], [6.841, 8.721, 15.874], [4.23, 0.176, 14.958], [0.119, 5.477, 17.45], [2.846, 2.775, 15.882], [4.975, 7.537, 12.22], [3.946, 1.954, 14.908], [3.262, 6.876, 16.081], [0.326, 1.893, 15.92], [6.159, 9.429, 12.86], [7.268, 7.163, 18.007], [1.672, 3.788, 14.341], [4.812, 4.852, 13.758], [9.757, 7.757, 17.973], [4.476, 7.478, 18.076]]}, "structure_after_r2SCAN": {"cell_angstrom": [10.5, 10.5, 29.0], "elements": "O O O O O O O O O Si O O Si Si O Si Si Si O O O O O O O Si O O O O O Si O O O O O O O O O O Si Si Si O Si O O O Si O O O Si Si O O Si Si Si O Si O Si Si O O Si O Si Si O Hf O O O O O O O Hf Hf O O O Hf Hf O Hf O O O Hf Hf O Hf O O O Hf O O O O O O Hf O O O O Hf O O Hf O Hf Hf O O O O Hf O Hf O O O O O Hf O Hf Hf O Hf Hf O Hf O Hf O O Ho O Ho Ge O O O O O Ho O Ho Ge Ho O O O Ho O O O", "tags": "100100010010101110101101110110001101111000110010000000101110111110110000222121121221112121122211111112121211212221111122122112111222221221222122111111111111111111111", "positions_angstrom": [[1.953, 2.683, 10.022], [7.977, 2.748, 6.851], [0.426, 9.484, 7.433], [4.086, 7.719, 13.844], [2.584, 2.646, 5.723], [4.185, 0.449, 6.184], [9.515, 9.741, 5.246], [1.828, 5.468, 9.955], [2.039, 4.202, 7.749], [7.746, 1.691, 8.046], [0.108, 9.441, 12.176], [6.371, 1.012, 7.589], [2.497, 1.215, 9.505], [0.568, 9.525, 5.807], [8.274, 3.228, 11.994], [5.203, 4.786, 9.553], [1.571, 4.078, 10.773], [9.56, 9.828, 8.221], [6.409, 9.98, 10.159], [1.297, 8.131, 5.309], [8.464, 5.928, 10.212], [4.006, 0.603, 9.684], [8.597, 4.931, 5.609], [10.458, 7.073, 11.226], [7.59, 2.238, 9.582], [8.654, 4.039, 13.355], [0.085, 3.268, 6.221], [8.977, 5.536, 12.79], [5.331, 5.423, 11.086], [8.351, 9.051, 7.465], [9.152, 0.88, 8.051], [5.559, 10.349, 6.842], [9.957, 3.259, 13.961], [10.501, 4.326, 11.101], [2.138, 6.81, 7.485], [1.693, 0.266, 10.597], [9.816, 9.255, 9.683], [8.14, 0.626, 11.599], [8.641, 0.613, 14.26], [9.245, 4.48, 8.193], [2.243, 1.184, 7.875], [7.773, 6.522, 7.56], [9.634, 5.685, 11.31], [3.322, 9.105, 14.27], [9.147, 3.828, 6.685], [1.614, 5.299, 5.426], [7.479, 2.072, 11.196], [8.038, 7.598, 5.224], [1.598, 0.23, 5.473], [6.657, 4.666, 8.82], [1.607, 3.85, 6.231], [4.051, 5.562, 8.743], [10.165, 6.702, 6.589], [6.602, 9.758, 5.702], [7.248, 9.784, 11.515], [1.216, 6.734, 6.15], [0.806, 1.298, 12.948], [2.52, 9.769, 13.039], [4.886, 9.718, 9.62], [2.69, 1.112, 6.306], [5.897, 3.901, 14.822], [2.55, 8.586, 15.58], [9.809, 8.549, 11.122], [4.307, 8.505, 10.501], [1.339, -0.029, 12.152], [8.066, 5.465, 8.741], [4.581, 3.352, 9.918], [8.231, 8.476, 11.508], [8.619, 6.443, 6.187], [5.19, 9.317, 8.074], [2.451, 5.576, 8.497], [8.099, 9.102, 5.853], [5.94, 3.351, 21.584], [4.47, 6.852, 22.971], [3.174, 1.605, 23.346], [9.477, 5.513, 15.57], [5.616, 8.602, 23.397], [10.032, 8.512, 19.837], [2.058, 6.842, 17.481], [8.469, 3.353, 21.394], [9.732, 5.051, 19.145], [7.056, 5.102, 21.875], [1.805, 1.605, 21.871], [2.457, 4.11, 12.126], [1.977, 5.194, 19.763], [9.986, -0.317, 17.616], [1.807, 8.604, 21.869], [4.508, 3.406, 11.914], [0.368, 1.602, 23.398], [3.181, -0.011, 19.21], [3.568, 1.981, 13.076], [3.175, 8.606, 23.344], [3.173, 5.108, 23.345], [4.47, -0.148, 22.974], [3.155, 6.718, 19.163], [6.882, 3.309, 17.911], [8.646, 3.308, 19.132], [7.434, 4.098, 14.396], [4.233, 1.96, 18.671], [7.24, 5.176, 19.75], [6.059, 1.41, 18.191], [3.22, 6.854, 21.387], [10.303, 8.511, 15.4], [5.614, 5.101, 23.396], [2.015, -0.05, 17.604], [8.424, 5.104, 23.35], [7.279, 1.436, 19.715], [2.954, 3.392, 19.263], [0.69, 3.354, 21.585], [7.478, 8.685, 19.488], [0.691, 6.854, 21.584], [0.368, 8.603, 23.397], [9.72, 6.853, 22.977], [5.784, 2.223, 15.011], [1.956, 1.587, 19.766], [8.853, 7.253, 15.912], [2.487, 8.592, 19.644], [0.916, 8.736, 16.977], [4.468, 3.351, 22.975], [8.47, -0.147, 21.392], [9.822, 1.588, 19.42], [8.426, 1.605, 23.351], [8.471, 6.852, 21.392], [0.532, 1.607, 17.708], [4.38, 4.871, 19.014], [7.057, 1.604, 21.876], [5.453, 4.845, 16.078], [9.633, 3.093, 17.404], [5.025, -0.445, 18.681], [3.219, -0.146, 21.388], [5.942, -0.146, 21.584], [9.722, -0.148, 22.975], [0.691, -0.147, 21.58], [1.805, 5.105, 21.871], [6.095, 5.202, 18.047], [5.616, 1.602, 23.401], [7.058, 8.603, 21.874], [9.057, -0.378, 19.421], [5.944, 6.852, 21.583], [9.72, 3.353, 22.978], [8.425, 8.606, 23.349], [8.868, 6.863, 19.315], [3.217, 3.354, 21.39], [0.367, 5.104, 23.399], [6.842, -0.252, 14.746], [1.986, 5.071, 15.381], [6.27, 8.604, 17.638], [10.07, 1.464, 14.253], [6.015, 2.113, 11.857], [6.828, 0.157, 16.888], [1.708, 3.304, 17.76], [7.096, 8.284, 15.526], [4.443, -0.23, 14.759], [0.403, 5.038, 17.134], [3.139, 2.367, 15.703], [5.2, 7.436, 12.016], [4.159, 1.539, 14.657], [3.501, 6.43, 15.774], [0.622, 1.58, 15.607], [6.253, 9.36, 12.715], [7.527, 6.681, 17.641], [1.852, 3.321, 14.233], [4.912, 4.418, 13.647], [10.013, 7.263, 17.599], [4.739, 7.012, 17.757]]}, "notes_on_the_results": {"known_limit": "Where our DFT code holds a lanthanide's 4f shell in the core, it uses pslibrary's PAW files with an added f projector. That projector was set by agreement with VASP, so a repeat in VASP isn't wholly independent. "}, "run_times": ["melt and quench of 2 cells with the learned potential PET-MAD, 64 runs (165 atoms): 2,125 to 6,753 s each on 4 vCPUs (AMD EPYC, Intel Xeon).", "r²SCAN relaxation in our DFT code, 128 runs (165 atoms): 125 to 867 s each on 16 vCPUs (AMD EPYC, Intel Xeon).", "HSE06 single point in our DFT code, 4 runs (165 atoms): 452 to 1,089 s each on 16 vCPUs (AMD EPYC, Intel Xeon)."]}